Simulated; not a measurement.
{"material": "amorphous SiO₂/largely crystalline HfO₂ with an oxide layer of 75% Ba and 25% Mg", "family": "dipole layers between amorphous silica and largely crystalline hafnia", "design": {"dopant": "Ba", "codopant": "Mg", "share": 25}, "added_cations_1e14_per_cm2": {"Ba": 5.44, "Mg": 1.81}, "method": "Learned potentials made this structure. NEP89 quenched the two films, and PET-MAD relaxed them, and then, with every mass set to 25 u, melted the middle of the stack at 5000 K, held it at 3200 K for 4.5 ps, cooled it to 1400 K in 9 ps and then to 100 K, and relaxed it. r²SCAN at 500 eV (PAW, Γ point, dipole correction) then relaxed it for up to 12 steps, towards 0.12 eV/Å. Atoms tagged 0 stayed where the potentials put them, and those tagged 2 moved as one body. The undoped stacks' and crystalline oxides' values were calculated beforehand in the DFT code, with the same PAW files. A threshold shift is the vacuum step of a blank, which is the same stack with a layer of HfO₂, less this stack's.", "check_against_measurements": "This method missed its check: for six elements, differences between mean shifts were 0.32 V off, where 0.25 was allowed and predicting no change gives 0.44. That supports a large change's direction, and not its size. The other quantities are unchecked. No measured shift was compared for Ba.", "limits": "There is no silicon channel, gate metal or fixed charge, and the layer was put at the interface by hand. The potentials have no explicit long-range electrostatics. PET-MAD's energies favour large dipoles more than r²SCAN's do, so it probably exaggerates differences between layers. The slab's free faces can set its gap. The melt's height is fixed by an assumed volume for each oxide, which the added thickness mostly repeats.", "note": "This is one small glass. Its step scatters from glass to glass by 0.6 to 1.2 V, depending on the layer, so only the mean of many is a prediction. A state's shares are as the DFT code divides it among the atoms, and another division would give other shares.", "zero_of_the_shifts": "The blank only adds HfO₂ to HfO₂, which should shift nothing, yet its vacuum step lies 0.26 ± 0.05 V from that of the stack with no layer, for an unknown cause. So the zero of these shifts is unsure by about that much, and those from the blank were mostly more negative than the measured ones.", "threshold_shift_of_all_cells_V": {"mean": -1.314, "standard_error": 0.082, "cells": 126, "mean_from_the_stack_with_no_layer": -1.048}, "r2SCAN": {"vacuum_step_hafnia_less_silica_eV": 0.77, "slab_gap_eV": 3.062, "highest_filled_state_shares": {"Si": 0.0, "O": 0.95, "Hf": 0.04, "Ba": 0.0, "Mg": 0.0}, "lowest_empty_state_shares": {"Si": 0.25, "O": 0.64, "Hf": 0.01, "Ba": 0.09, "Mg": 0.01}, "threshold_shift_V": -2.166, "largest_force_left_eV_per_angstrom": 0.309, "dopants": {"Ba": {"effective_coordination_number": 5.17, "oxygen_bond_angstrom": 2.648, "share_of_its_oxygens_on_Si": 0.39, "share_of_its_oxygens_on_Hf": 0.61}, "Mg": {"effective_coordination_number": 4.33, "oxygen_bond_angstrom": 1.987, "share_of_its_oxygens_on_Si": 0.44, "share_of_its_oxygens_on_Hf": 0.56}}, "Si_O_Si_bridges": 44, "oxygens_on_one_Si": 7, "O_O_bonds": 0}, "structure_from_the_learned_potentials": {"cell_angstrom": [10.5, 10.5, 29.0], "elements": "Si O O Si O O O O O O O O O O Si O O O O Si O Si O Si O O O Si O O Si O Si Si O O O O O Si O O Si Si Si Si Si O O O O O O Si Si O O O Si Si Si Si O O O O O O Si Si O O O O Hf O O Hf Hf O O Hf O O O O O Hf Hf O O Hf Hf O O Hf O O O O O Hf O O O Hf Hf Hf O O Hf O O O Hf O O O O O O O O Hf O Hf Hf Hf Hf O O O O O O O O Hf Hf Hf Hf O O O O Ba O Ba Mg Ba Ba O Ba O Ba O O Mg O O", "tags": "1001111100110100100000001010110110011001000101000001100100111100111110012212212222211111122211212111212122211212122211221122112121112212122211111111111111111111", "positions_angstrom": [[5.55, 5.173, 9.814], [6.033, 1.217, 6.229], [3.886, 8.082, 8.545], [3.382, 4.691, 11.685], [0.74, 1.572, 11.822], [0.682, 7.175, 11.824], [10.424, 0.433, 9.51], [6.995, 4.571, 10.202], [4.447, 2.524, 7.956], [1.002, 2.716, 5.192], [2.451, 3.487, 12.227], [5.854, 0.832, 11.737], [8.086, 0.843, 7.915], [1.391, 7.742, 9.583], [3.244, 1.565, 8.486], [6.092, 9.52, 7.761], [2.395, 5.564, 10.716], [9.304, 9.105, 7.964], [6.905, 5.936, 5.958], [1.547, 9.244, 5.796], [5.449, 5.414, 8.208], [9.769, 4.477, 8.425], [0.288, 3.91, 7.325], [2.596, 6.413, 5.919], [5.027, 10.218, 14.105], [10.462, 9.365, 5.517], [8.017, 10.206, 10.247], [6.982, 0.121, 6.932], [4.021, 5.399, 12.943], [4.466, 4.198, 10.532], [2.14, 1.703, 5.807], [7.923, 2.171, 11.297], [4.926, 7.992, 11.3], [4.805, 9.402, 8.732], [7.857, 9.764, 5.863], [9.122, 3.395, 9.418], [3.371, 8.058, 11.883], [8.753, 5.523, 7.735], [1.642, 5.239, 5.321], [1.961, 2.079, 12.791], [5.622, 3.816, 6.057], [9.032, 7.354, 5.9], [8.516, 5.862, 6.171], [7.525, 0.633, 11.534], [4.952, 2.414, 6.405], [1.139, 0.608, 10.58], [9.152, 8.893, 6.329], [4.192, 6.049, 5.9], [2.104, 0.169, 5.255], [2.278, 7.878, 5.214], [9.487, 4.816, 5.31], [2.429, 1.413, 9.909], [1.452, 9.708, 11.382], [5.515, 5.344, 6.572], [2.284, 7.912, 8.296], [5.152, 9.28, 10.307], [2.138, 6.531, 7.474], [2.01, 1.713, 7.443], [8.994, 10.413, 8.927], [1.776, 8.392, 12.315], [1.071, 6.376, 10.402], [8.255, 3.69, 10.807], [3.814, 0.082, 8.323], [1.738, 9.137, 7.4], [10.498, 5.507, 9.579], [8.051, 10.435, 12.861], [5.416, 6.658, 10.508], [3.317, 1.107, 12.551], [4.736, 0.517, 12.806], [0.465, 4.179, 5.735], [3.65, 2.209, 5.458], [5.945, 8.186, 12.522], [7.336, 10.14, 23.741], [2.088, 3.129, 23.758], [7.618, 8.407, 19.715], [2.089, 10.134, 23.746], [4.532, 6.626, 23.808], [5.056, 6.523, 18.314], [5.961, 3.13, 22.267], [9.776, 3.133, 23.804], [7.336, 3.137, 23.735], [0.716, 10.135, 22.275], [9.778, 6.637, 23.798], [9.049, 4.919, 18.149], [1.017, 6.633, 20.134], [7.694, 7.514, 14.663], [8.703, 3.109, 19.853], [7.577, 1.328, 19.631], [7.654, 4.899, 19.691], [2.088, 6.637, 23.757], [4.532, 3.124, 23.802], [0.718, 3.136, 22.284], [2.41, 4.9, 19.68], [9.034, 1.319, 18.072], [10.101, 4.884, 21.989], [8.3, 8.429, 16.382], [2.125, 8.382, 21.795], [8.801, 10.163, 19.913], [6.31, 10.064, 20.055], [9.185, 8.398, 18.323], [7.373, 8.384, 21.79], [10.265, 6.572, 18.47], [10.099, 8.386, 21.983], [3.546, 3.158, 20.028], [2.128, 4.887, 21.802], [8.631, 8.385, 23.372], [3.38, 1.377, 23.38], [10.246, 10.213, 18.438], [3.82, 4.821, 18.039], [7.374, 4.892, 21.786], [2.465, 1.411, 19.565], [4.531, 10.127, 23.805], [8.779, 6.607, 19.953], [9.778, 10.135, 23.798], [8.628, 1.384, 23.369], [7.371, 1.385, 21.783], [1.002, 3.154, 20.084], [6.216, 6.659, 20.105], [10.1, 1.388, 21.985], [4.845, 1.378, 21.983], [9.972, 6.882, 16.35], [6.352, 4.85, 18.044], [4.85, 4.881, 21.992], [3.38, 8.376, 23.38], [6.224, 3.21, 20.208], [5.023, 3.184, 18.582], [8.628, 4.884, 23.372], [2.363, 8.457, 19.677], [5.962, 10.13, 22.272], [3.534, 6.774, 19.665], [6.358, 1.743, 18.084], [10.062, 9.674, 16.301], [2.124, 1.389, 21.795], [4.848, 8.378, 21.99], [1.047, 1.395, 18.126], [7.338, 6.636, 23.751], [3.436, 10.092, 19.385], [0.719, 6.635, 22.28], [5.967, 6.631, 22.277], [3.383, 4.878, 23.385], [10.158, 3.082, 18.39], [6.778, 7.93, 17.817], [4.211, 7.596, 16.932], [1.096, 4.891, 18.156], [8.823, 4.556, 12.014], [4.291, 7.281, 14.472], [7.362, 10.011, 15.754], [5.068, 10.202, 17.264], [0.859, 8.269, 15.915], [8.334, 6.983, 12.012], [2.209, 3.482, 16.164], [3.634, 1.905, 17.82], [8.405, 4.943, 15.73], [1.267, 8.321, 17.985], [9.506, 1.168, 14.932], [1.683, 8.436, 13.927], [1.502, 1.998, 14.287], [6.875, 9.317, 13.977], [10.126, 3.246, 16.343], [0.983, 10.103, 20.114]]}, "structure_after_r2SCAN": {"cell_angstrom": [10.5, 10.5, 29.0], "elements": "Si O O Si O O O O O O O O O O Si O O O O Si O Si O Si O O O Si O O Si O Si Si O O O O O Si O O Si Si Si Si Si O O O O O O Si Si O O O Si Si Si Si O O O O O O Si Si O O O O Hf O O Hf Hf O O Hf O O O O O Hf Hf O O Hf Hf O O Hf O O O O O Hf O O O Hf Hf Hf O O Hf O O O Hf O O O O O O O O Hf O Hf Hf Hf Hf O O O O O O O O Hf Hf Hf Hf O O O O Ba O Ba Mg Ba Ba O Ba O Ba O O Mg O O", "tags": "1001111100110100100000001010110110011001000101000001100100111100111110012212212222211111122211212111212122211212122211221122112121112212122211111111111111111111", "positions_angstrom": [[5.569, 5.178, 9.821], [6.033, 1.217, 6.229], [3.886, 8.082, 8.545], [3.402, 4.569, 11.787], [0.886, 1.534, 11.864], [0.664, 7.236, 11.808], [10.438, 0.574, 9.433], [6.921, 4.394, 10.162], [4.447, 2.524, 7.956], [1.002, 2.716, 5.192], [2.912, 3.16, 12.447], [5.993, 0.877, 11.6], [8.086, 0.843, 7.915], [1.509, 7.572, 9.62], [3.244, 1.565, 8.486], [6.092, 9.52, 7.761], [2.097, 5.22, 11.031], [9.304, 9.105, 7.964], [6.905, 5.936, 5.958], [1.547, 9.244, 5.796], [5.449, 5.414, 8.208], [9.769, 4.477, 8.425], [0.288, 3.91, 7.325], [2.596, 6.413, 5.919], [5.309, 10.545, 14.134], [10.462, 9.365, 5.517], [8.089, 10.217, 10.194], [6.982, 0.121, 6.932], [4.051, 5.37, 12.981], [4.375, 4.313, 10.478], [2.14, 1.703, 5.807], [8.116, 2.206, 11.37], [4.934, 7.984, 11.269], [4.805, 9.402, 8.732], [7.857, 9.764, 5.863], [9.12, 3.392, 9.397], [3.34, 7.919, 11.621], [8.753, 5.523, 7.735], [1.642, 5.239, 5.321], [2.224, 1.749, 12.814], [5.622, 3.816, 6.057], [9.032, 7.354, 5.9], [8.516, 5.862, 6.171], [7.656, 0.667, 11.487], [4.952, 2.414, 6.405], [1.16, 0.683, 10.508], [9.152, 8.893, 6.329], [4.192, 6.049, 5.9], [2.104, 0.169, 5.255], [2.278, 7.878, 5.214], [9.487, 4.816, 5.31], [2.436, 1.528, 9.885], [1.462, 9.693, 11.078], [5.515, 5.344, 6.572], [2.284, 7.912, 8.296], [5.211, 9.267, 10.279], [2.138, 6.531, 7.474], [2.01, 1.713, 7.443], [9.038, 10.45, 8.893], [1.827, 8.454, 12.085], [1.034, 6.272, 10.483], [8.283, 3.734, 10.802], [3.814, 0.082, 8.323], [1.738, 9.137, 7.4], [10.479, 5.518, 9.538], [8.188, 10.369, 12.73], [5.586, 6.667, 10.541], [3.414, 0.666, 12.307], [4.925, 0.439, 12.685], [0.465, 4.179, 5.735], [3.65, 2.209, 5.458], [5.787, 8.345, 12.582], [8.029, 10.683, 23.283], [2.781, 3.672, 23.3], [8.341, 8.954, 19.312], [2.782, 10.676, 23.288], [5.225, 7.169, 23.349], [5.782, 7.04, 17.892], [6.654, 3.672, 21.809], [10.469, 3.676, 23.346], [8.029, 3.679, 23.276], [1.409, 10.677, 21.816], [10.47, 7.179, 23.34], [9.734, 5.441, 17.713], [1.713, 7.173, 19.659], [8.121, 7.829, 14.425], [9.402, 3.642, 19.415], [8.234, 1.895, 19.162], [8.341, 5.428, 19.256], [2.781, 7.179, 23.299], [5.225, 3.667, 23.344], [1.411, 3.678, 21.825], [3.097, 5.444, 19.193], [9.688, 1.886, 17.593], [10.794, 5.427, 21.531], [8.894, 8.855, 16.06], [2.818, 8.924, 21.336], [9.478, 10.747, 19.46], [6.997, 10.621, 19.576], [9.906, 8.919, 17.948], [8.066, 8.926, 21.331], [10.94, 7.08, 18.034], [10.792, 8.928, 21.525], [4.237, 3.723, 19.562], [2.82, 5.429, 21.343], [9.324, 8.927, 22.913], [4.073, 1.919, 22.922], [10.893, 10.782, 17.994], [4.513, 5.369, 17.518], [8.067, 5.434, 21.327], [3.14, 1.964, 19.138], [5.224, 10.669, 23.347], [9.482, 7.119, 19.527], [10.47, 10.677, 23.339], [9.32, 1.927, 22.91], [8.064, 1.928, 21.325], [1.695, 3.71, 19.614], [6.908, 7.162, 19.674], [10.793, 1.93, 21.526], [5.538, 1.92, 21.525], [10.545, 7.403, 15.939], [7.059, 5.384, 17.576], [5.543, 5.423, 21.534], [4.073, 8.919, 22.922], [6.907, 3.736, 19.729], [5.697, 3.734, 18.107], [9.321, 5.427, 22.914], [3.014, 9.001, 19.231], [6.655, 10.673, 21.814], [4.211, 7.33, 19.162], [7.058, 2.341, 17.563], [10.529, 10.228, 15.927], [2.817, 1.932, 21.337], [5.541, 8.921, 21.531], [1.718, 1.94, 17.686], [8.031, 7.178, 23.293], [4.094, 10.638, 19.011], [1.412, 7.178, 21.822], [6.66, 7.173, 21.819], [4.076, 5.42, 22.927], [10.842, 3.633, 17.951], [7.488, 8.401, 17.492], [5.073, 8.149, 16.46], [1.79, 5.412, 17.658], [8.828, 4.73, 11.909], [4.09, 7.349, 14.473], [7.851, 10.394, 15.492], [5.699, 10.716, 16.978], [1.314, 8.886, 15.542], [8.359, 7.324, 11.937], [2.799, 3.613, 15.628], [4.301, 2.426, 17.394], [8.972, 5.398, 15.346], [1.981, 8.856, 17.467], [9.655, 1.671, 14.746], [1.895, 8.717, 13.655], [1.867, 1.598, 14.322], [7.012, 9.458, 14.002], [10.782, 3.752, 15.878], [1.641, 10.623, 19.651]]}, "run_times": ["melt and quench of 2 cells with the learned potential PET-MAD, 64 runs (160 atoms): 1,938 to 5,224 s each on 4 vCPUs (AMD EPYC, Intel Xeon).", "r²SCAN relaxation, 127 runs (160 atoms): 118 to 1,087 s each on 16 vCPUs (AMD EPYC, Intel Xeon).", "HSE06 single point, 4 runs (160 atoms): 480 to 941 s each on 16 vCPUs (AMD EPYC, Intel Xeon)."]}